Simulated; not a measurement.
{"formula": "K2BePo2", "space_group": "Ibam", "property": "relaxed structure and formation energy", "method": {"name": "r²SCAN+rVV10", "program": "our DFT code", "known_error": "On compounds with a large volume per atom in our tests, it missed measured formation enthalpies by 0.06 eV per atom and volumes by 1.7% on average."}, "notes": ["A learned potential took the relaxation's first steps, and DFT finished it. No distortion of lower symmetry was looked for, except any that an order of spins or orbitals brings, so the crystal may be unstable against one.", "The values with spin–orbit coupling rest on a further run, with no atom moved. All the others leave it out. In our tests on six compounds, our DFT code and VASP differed by 0.01 eV per atom on average in the coupling's effect on the formation energy.", "The hull is built from a list of measured and predicted phases of these elements, in the same method. Most of those were relaxed by a learned potential and then loosely by DFT, which in a few left the potential's cell as it was.", "Without spin–orbit coupling, which lowers free atoms of Tl, Pb, Bi and Po, the cohesive energy is too high.", "The density takes Po's mass number as 209.", "Our list of phases has no other structure of this formula, so none was compared.", "Nearly all the compounds of Po from which the hull is built are copies of like elements' compounds, so a missing competing phase is likelier than usual.", "Polonium has no stable isotope, so this crystal is radioactive.", "Without spin–orbit coupling, the gap in r²SCAN+rVV10 of a compound of Pb, Bi or Po can be far wider than the real one, as it is in PbTe and Bi₂Te₃.", "With spin–orbit coupling a gap in r²SCAN+rVV10 is usually too narrow, so it needn't be nearer the real one than the gap without."], "structure": {"cell": {"a": 7.272, "b": 14.065, "c": 6.799}, "sites": [["K", "8j", 0.1806, 0.3595, 0], ["Be", "4a", 0, 0, 0.25], ["Po", "8j", 0.1828, 0.1035, 0]], "relaxed_in": "r²SCAN+rVV10", "before_relaxation": {"source": "a guess, made by putting other elements into another crystal's structure, with its cell estimated from like compounds, by learned potentials and a fit to DFT's volumes", "space_group": "Ibam", "cell": {"a": 7.294, "b": 14.102, "c": 6.854}, "sites": [["K", "8j", 0.1752, 0.3588, 0], ["Be", "4a", 0, 0, 0.25], ["Po", "8j", 0.1782, 0.1022, 0]]}}, "values": {"formation_energy_eV_per_atom": -0.752, "energy_above_hull_meV_per_atom": 0, "cohesive_energy_eV_per_atom": 2.88, "band_gap_eV": 2.22, "gap_is_direct": false, "least_direct_gap_eV": 2.24, "density_g_per_cm3": 4.83, "volume_Å3_per_atom": 34.77, "magnetic_order": "none", "formation_energy_with_spin_orbit_eV_per_atom": -0.663, "band_gap_with_spin_orbit_eV": 1.59, "least_direct_gap_with_spin_orbit_eV": 1.59, "dimensions_of_bonding": 3, "is_polar": false, "nearest_neighbours_Å": {"Be–Po": 2.6, "K–Be": 3.49}, "neighbours": {"K": "2 Be at 3.49 Å, 6 Po at 3.57 to 3.69 Å and 2 K at 4.30 Å", "Be": "4 Po at 2.60 Å, 2 Be at 3.40 Å and 4 K at 3.49 Å", "Po": "2 Be at 2.60 Å (82° apart) and 6 K at 3.57 to 3.69 Å"}, "shortest_distances_of_other_pairs_Å": {"Po–Po": 3.94}, "lowest_mixture_of_other_formulas": [{"formula": "KPo", "space_group": "Pbam", "share_of_atoms": 0.8, "formation_energy_eV_per_atom": -0.887, "structure_is_by_analogy": true}, {"formula": "Be", "share_of_atoms": 0.2}], "energy_above_that_mixture_meV_per_atom": -43}, "notes_on_the_results": {"notes": ["The formation energy is relative to bcc K, hcp Be and simple cubic Po.", "The relaxed crystal is itself among the listed phases, one built by analogy with a form of K₂ZnTe₂.", "No moments survive from a start with parallel spins.", "The band gap is indirect, from the zone-boundary point k = (0, 1, 0) to Γ. The least direct gap lies at Γ. Here k is in the reciprocal axes of the conventional cell."]}, "run_times": {"relaxation_and_ground_state": ["The learned potential PET-MAD, first guess at the structure, which DFT may not use (10 atoms): 15 s on 4 vCPUs (AMD EPYC).", "Our DFT code, r²SCAN+rVV10 single point, 3 runs (10 atoms): from 17 s (16 k-points) to 43 s (32 k-points, spin-polarised) on 4 vCPUs (AMD EPYC), summing to 80 s.", "Our DFT code, r²SCAN+rVV10 relaxation (10 atoms, 32 k-points, 12 steps): 2.7 min on 4 vCPUs (AMD EPYC).", "Our DFT code, r²SCAN+rVV10 single point with band energies (10 atoms, 32 k-points, bands at 61 k-points): 10 s on 16 vCPUs (AMD EPYC).", "Our DFT code, r²SCAN+rVV10 single point with band energies (10 atoms, 32 k-points, bands at 31 k-points): 20 s on 4 vCPUs (AMD EPYC).", "Our DFT code, r²SCAN+rVV10+SOC single point with band energies, 2 runs (10 atoms, 16 k-points): 26 s (bands at 10 k-points) and 98 s (with a search for the band edges over many further k-points) on 16 vCPUs (AMD EPYC).", "Together these used 54 vCPU-minutes."]}}